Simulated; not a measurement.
{"formula": "ZnPdO3", "space_group": "R-3", "property": "effective masses", "method": {"name": "r²SCAN without spin–orbit coupling or phonons, as the bare bands' conductivity masses, averaged over each edge's carriers at 300 K", "program": "The DFT code and BoltzTraP2 26.3.1", "known_error": "We have no test on the edges of a gap that may lie between d levels, whose masses depend strongly on the functional."}, "notes": ["A carrier's mass is the harmonic mean over directions.", "The distance to the next band is the least at one k-point, among the states within 0.1 eV of the edge.", "Coordinates of k are in the reciprocal axes of the conventional cell.", "The remaining notes are on the crystal's structure and ground state.", "The gap of an oxide of Zn, Cd, In or tetravalent Sn in r²SCAN is often half the real one."], "caution": "Some of these results are doubtful; see the notes after them.", "structure": {"cell": {"a": 5.153, "c": 13.815}, "sites": [["Zn", "6c", 0, 0, 0.1328], ["Pd", "6c", 0, 0, 0.3409], ["O", "18f", 0.0143, 0.3118, 0.2519]], "relaxed_in": "r²SCAN", "starting_structure": "a calculated one from the Open Quantum Materials Database"}, "values": {"electron_mass_mₑ": 1.6, "electron_masses_by_direction_mₑ": {"in the ab plane": 2.0, "along c": 1.1}, "electron_density_of_states_mass_mₑ": 5.2, "effective_density_of_conduction_states_at_300_K_per_cm3": 3e+20, "conduction_bottom_at": "near k = (0.18, 0.37, 1.01)", "distance_to_the_next_conduction_band_eV": 0.41, "hole_mass_mₑ": 2.0, "hole_masses_by_direction_mₑ": {"in the ab plane": 1.8, "along c": 2.7}, "hole_density_of_states_mass_mₑ": 6.1, "effective_density_of_valence_states_at_300_K_per_cm3": 3.7e+20, "valence_top_at": "near k = (0.31, 0.09, 1.11)", "distance_to_the_next_valence_band_eV": 0.17}, "ground_state": {"method": "r²SCAN", "program": "dft", "energy_above_hull_meV_per_atom": 27, "magnetic_order": "none"}, "notes_on_the_results": {"notes": ["The gap of these bands, 1.52 eV, is well under HSE06's with spin–orbit coupling, 2.77, so their edges may be other states than the real ones, or have other shapes."]}, "run_times": {"this_property": ["r²SCAN single point with band energies, 2 runs (10 atoms, 98 k-points): 5 s (bands at 2 k-points) and 8 s (bands at 78 k-points) on 4 vCPUs (AMD EPYC).", "r²SCAN single point with band energies, 4 runs (10 atoms, 98 k-points): from 9 s (bands at 280 k-points) to 9 s (bands at 320 k-points) on 16 vCPUs (AMD EPYC), summing to 36 s.", "BoltzTraP2, band interpolation and Boltzmann transport (10 atoms, 4 bands, 560 irreducible k-points): 8 s on 4 vCPUs (AMD EPYC).", "Together these used 11 vCPU-minutes."]}}